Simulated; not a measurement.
{"formula": "YGa", "space_group": "Cmcm", "property": "relaxed structure and ground state", "method": {"name": "vdW-DF3-opt2", "program": "VASP 6.6.1", "in_general": "The crystal is relaxed with density functional theory in VASP, a plane-wave PAW code, using vdW-DF3-opt2, a nonlocal van der Waals functional, with spin. DFT starts from a learned potential's guess (PET-MAD or PET-OMat) where that lies near the starting structure, and from the starting structure too where the guess goes far. A few collinear magnetic orders are tried wherever a moment survives, and the relaxation keeps the starting symmetry unless such an order lowers it. All this is at 0 K, for perfectly ordered crystals, without zero-point energy, spin–orbit coupling or a Hubbard U. VASP gives the energies, forces and stresses, and our own optimiser moves the atoms and the cell, with the stress corrected for the finite cutoff."}, "structure": {"cell": {"a": 4.302, "b": 10.827, "c": 4.038}, "sites": [["Y", "4c", 0, 0.1406, 0.25], ["Ga", "4c", 0, 0.4231, 0.25]], "relaxed_in": "vdW-DF3-opt2", "starting_structure": "a measured one from the Crystallography Open Database", "before_relaxation": {"space_group": "Cmcm", "cell": {"a": 4.302, "b": 10.86, "c": 4.073}, "sites": [["Y", "4c", 0, 0.138, 0.25], ["Ga", "4c", 0, 0.417, 0.25]]}}, "values": {"volume_Å3_per_atom": 23.5, "density_g_per_cm3": 5.6, "formation_energy_eV_per_atom": -0.696, "band_gap_eV": 0.0, "magnetic_order": "none"}, "measured": ["Measured at an unlisted temperature: a = 4.302 Å, b = 10.860 Å and c = 4.073 Å (Schob and Parthé, Acta Crystallographica 19, 214, 1965; COD 2310244). The relaxed volume is 1.2% smaller. In the measured cell, the relaxed fractional coordinates put every atom within 0.07 Å of its measured place."], "notes_on_the_results": {"notes": ["Relaxed YGa: space group Cmcm, 4 atoms in the primitive cell, 23.50 Å³ per atom, 5.60 g/cm³", "Neighbours: Y has 7 Ga (4 at 3.03, 1 at 3.06 and 2 at 3.19 Å) and 6 Y (2 at 3.65 and 4 at 3.78 Å). Ga has 2 Ga at 2.62 Å (101° apart) and 7 Y (4 at 3.03, 1 at 3.06 and 2 at 3.19 Å).", "Formation energy: −0.696 eV per atom, from hcp Y (space group P6_3/mmc) and α-Ga (space group Cmce).", "Magnetism: no moments. No lower state came from starting with parallel or opposed spins.", "Band gap (vdW-DF3-opt2): none, so it is a metal. The density of states at the Fermi level, averaged over about 0.1 eV, is 0.94 per eV per atom."]}, "run_times": {"this_calculation": ["VASP, vdW-DF3-opt2 single point, 8 runs (light settings): from 27 s (4 atoms, 256 k-points) to 3.2 min (8 atoms, 128 k-points, spin-polarised) on 16 vCPUs, summing to 13 min.", "The learned potential PET-OMat, finite-difference Hessian to precondition DFT's relaxation, 2 runs (4 atoms): 7 to 8 s each on 4 vCPUs (Intel Xeon).", "VASP, vdW-DF3-opt2 relaxation, 2 runs (4 atoms): 87 s (200 k-points, 4 steps) and 5.2 min (1,200 k-points, 5 steps) on 16 vCPUs (AMD EPYC).", "VASP, vdW-DF3-opt2 single point with band energies (4 atoms, 480 k-points, bands at 209 k-points): 2.5 min on 16 vCPUs (Intel Xeon).", "Together these used 5.9 vCPU-hours."]}}